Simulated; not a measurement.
{"formula": "K3TmY2S6", "space_group": "C2/m", "property": "relaxed structure and formation energy", "method": {"name": "r²SCAN+rVV10", "program": "our DFT code"}, "notes": ["A learned potential took the relaxation's first steps, and DFT finished it. No distortion of lower symmetry was looked for, except any that an order of spins or orbitals brings, so the crystal may be unstable against one.", "The hull is built from a list of measured and predicted phases of these elements, in the same method. Most of those were relaxed by a learned potential and then loosely by DFT, which in a few left the potential's cell as it was.", "A label such as K1 counts that element's sites, in the structure's order.", "The formation energy is relative to bcc K, hcp Tm (taken without spin, though weak 5d moments would lower that metal by about 25 meV per atom in r²SCAN with 4f frozen), hcp Y (ferromagnetic in r²SCAN+rVV10, unlike the real metal; the moments lower that metal by about 40 meV per Y atom) and orthorhombic S₈.", "Our list of phases has no other structure of this formula, so none was compared.", "Tm is calculated as trivalent, with its 4f electrons held in the core, so their moment and levels are left out. Its PAW file is pslibrary's, regenerated with an added f projector that was set by agreement with VASP.", "Holding 4f in the core leaves false steps in formation energy from one lanthanide to the next. The energy above the hull mostly cancels these steps. A frozen 4f shell overstates the lanthanides' contraction. In our r²SCAN tests against measured cells, insulators' volumes were typically 2% too large with Pr or Nd and 1 to 2% too small with Dy to Tm, against 0.5% too large with Y, La or Lu. Tm's empty 4f level may really lie below the conduction band, and narrow the gap.", "The gap in r²SCAN+rVV10 is usually too narrow, unless a real 4f level lies inside it."], "structure": {"cell": {"a": 6.933, "b": 12.01, "c": 7.623, "beta": 107.66}, "sites": [["K", "2a", 0, 0, 0], ["K", "4g", 0, 0.3327, 0], ["Tm", "2d", 0, 0.5, 0.5], ["Y", "4h", 0, 0.1666, 0.5], ["S", "4i", 0.2384, 0, 0.7035], ["S", "8j", 0.2325, 0.3352, 0.7033]], "relaxed_in": "r²SCAN+rVV10", "before_relaxation": {"source": "a calculated one from the Alexandria database", "space_group": "C2/m", "cell": {"a": 6.993, "b": 12.112, "c": 7.727, "beta": 107.56}, "sites": [["K", "2a", 0, 0, 0], ["K", "4g", 0, 0.3328, 0], ["Tm", "2d", 0, 0.5, 0.5], ["Y", "4h", 0, 0.1666, 0.5], ["S", "4i", 0.2374, 0, 0.7011], ["S", "8j", 0.2319, 0.3351, 0.7011]]}}, "values": {"formation_energy_eV_per_atom": -2.206, "energy_above_hull_meV_per_atom": 1, "band_gap_eV": 2.68, "gap_is_direct": false, "least_direct_gap_eV": 3.08, "density_g_per_cm3": 3.6, "volume_Å3_per_atom": 25.2, "magnetic_order_without_4f_moments": "none", "dimensions_of_bonding": 3, "is_polar": false, "nearest_neighbours_Å": {"Tm–S": 2.72, "Y–S": 2.75, "K–S": 3.15}, "neighbours": {"K1": "6 S (4 at 3.15 and 2 at 3.18 Å) [KS₆ octahedron, angles 78 to 102°]", "K2": "6 S (4 at 3.15 and 2 at 3.17 Å) [KS₆ octahedron, angles 78 to 102°]", "Tm": "6 S at 2.72 Å [TmS₆ octahedron, angles 87 to 93°]", "Y": "6 S at 2.75 Å [YS₆ octahedron, angles 85 to 94°]", "S1": "1 Tm at 2.72 Å, 2 Y at 2.75 Å and 3 K (2 at 3.15 and 1 at 3.18 Å)", "S2": "1 Tm at 2.72 Å, 2 Y at 2.75 Å and 3 K (2 at 3.15 and 1 at 3.17 Å)"}, "shortest_distances_of_other_pairs_Å": {"K–K": 4.0}, "lowest_mixture_of_other_formulas": [{"formula": "KYS2", "space_group": "R-3m", "share_of_atoms": 0.667, "formation_energy_eV_per_atom": -2.206, "structure_is_from": "the Materials Project"}, {"formula": "KTmS2", "space_group": "R-3m", "share_of_atoms": 0.333, "formation_energy_eV_per_atom": -2.209}], "energy_above_that_mixture_meV_per_atom": 1}, "notes_on_the_results": {"notes": ["Through its 6 S, Tm shares edges with 6 Y. Through its 6 S, Y shares edges with 3 Tm and 3 Y. That count leaves out K.", "No moments survive from a start with parallel spins.", "The band gap is indirect, from Γ to the zone-boundary point k = (0, 1, 0). The least direct gap lies at a point near k = (0, 0.89, 0). Here k is in the reciprocal axes of the conventional cell."], "on_the_method": {"known_error": "On compounds with a large volume per atom in our tests, it missed measured formation enthalpies by 0.06 eV per atom and volumes by 1.7% on average. Its competing phases and elements may have used any of our builds. Put on one zero, their energies agreed within 0.13 meV per atom in nine of ten, but about one magnetic run in fifty ended in another state."}}, "run_times": {"relaxation_and_ground_state": ["The learned potential PET-OMat, first guess at the structure, which DFT may not use (12 atoms): 10 s on 4 vCPUs (AMD EPYC).", "Our DFT code, r²SCAN+rVV10 single point (12 atoms, 32 k-points, spin-polarised): 24 s on 4 vCPUs (Intel Xeon).", "Our DFT code, r²SCAN+rVV10 single point (12 atoms, 135 k-points): 11 s on 16 vCPUs (Intel Xeon).", "Our DFT code, r²SCAN+rVV10 relaxation (12 atoms, 32 k-points, 5 steps): 11 s on 16 vCPUs (Intel Xeon).", "Our DFT code, r²SCAN+rVV10 single point with band energies, 2 runs (12 atoms, 40 k-points): 5 s (bands at 34 k-points) and 7 s (bands at 77 k-points) on 16 vCPUs (Intel Xeon).", "Our DFT code, r²SCAN+rVV10 single point with band energies (12 atoms, 40 k-points, bands at 18 k-points): 27 s on 4 vCPUs (Intel Xeon).", "Together these used 13 vCPU-minutes."]}}